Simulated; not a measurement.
{"formula": "LaNpN3", "space_group": "Imma", "property": "relaxed structure and formation energy", "method": {"name": "r²SCAN", "program": "dft", "known_error": "On compounds of Pa to Cm in our tests, with or without rVV10, it missed over 50 measured formation enthalpies by 0.07 to 0.08 eV per atom and 147 volumes by 2.2% on average."}, "notes": ["A learned potential took the relaxation's first steps, and DFT finished it. No distortion of lower symmetry was looked for, except any that an order of spins or orbitals brings, so the crystal may be unstable against one.", "The values with spin–orbit coupling rest on a further run, with no atom moved and the spins started along c. All the others leave it out. With Pa to Cm we haven't tested the coupling's effect on the formation energy against measurement, and it can differ much between functionals and between programs.", "The hull is built from a list of measured and predicted phases of these elements, in the same method. Most of those were relaxed by a learned potential and then loosely by DFT, which in a few left the potential's cell as it was.", "In our tests the cohesive energies of Th to Cm missed by up to 1 eV per atom.", "A label such as N1 counts that element's sites, in the structure's order.", "The formation energy is relative to double hcp La, α-Np and N₂ molecules.", "A partly filled 5f shell has several states in r²SCAN, and a calculation can end in one that is up to 0.1 eV per atom above the lowest, with another gap and another ranking of the magnetic orders.", "The moments on neptunium are the spins alone, without the orbital moment, which opposes the spin and is usually as large or larger. The real moments on neptunium, and their order, may be quite different, or they may vanish.", "Neptunium has no stable isotope, so this crystal is radioactive.", "With spin–orbit coupling a gap in r²SCAN is usually too narrow, so it needn't be nearer the real one than the gap without.", "r²SCAN can choose the wrong magnetic order, or give one to a crystal that really has none."], "structure": {"cell": {"a": 5.905, "b": 8.388, "c": 5.991}, "sites": [["La", "4e", 0, 0.25, 0.4898], ["Np", "4a", 0, 0, 0], ["N", "4e", 0, 0.25, 0.9077], ["N", "8g", 0.25, 0.0516, 0.25]], "relaxed_in": "r²SCAN", "before_relaxation": {"source": "a calculated one, made by putting other elements into a structure from the Materials Project or the Crystallography Open Database and relaxing it with the learned potential PET-OMat", "space_group": "Imma", "cell": {"a": 5.925, "b": 8.395, "c": 6}, "sites": [["La", "4e", 0, 0.25, 0.4883], ["Np", "4a", 0, 0, 0], ["N", "4e", 0, 0.25, 0.9062], ["N", "8g", 0.25, 0.0534, 0.25]]}}, "values": {"formation_energy_eV_per_atom": -1.549, "energy_above_hull_meV_per_atom": 8, "cohesive_energy_eV_per_atom": 6.08, "band_gap_eV": 1.01, "gap_is_direct": true, "least_direct_gap_eV": 1.01, "density_g_per_cm3": 9.36, "volume_Å3_per_atom": 14.84, "magnetic_order": "antiferromagnetic", "kind_of_order_is_decided_in_this_method": true, "net_moment_μB_per_formula_unit": 0.0, "formation_energy_with_spin_orbit_eV_per_atom": -1.597, "band_gap_with_spin_orbit_eV": 0.39, "dimensions_of_bonding": 3, "is_polar": false, "nearest_neighbours_Å": {"Np–N": 2.15, "La–N": 2.5}, "neighbours": {"La": "12 N (5 at 2.50 to 2.65 and 7 at 3.02 to 3.49 Å) and 8 Np (2 at 3.61, 4 at 3.62 and 2 at 3.71 Å) [distorted LaN₁₂ cuboctahedron]", "Np": "6 N (4 at 2.15 and 2 at 2.17 Å) and 8 La (2 at 3.61, 4 at 3.62 and 2 at 3.71 Å) [NpN₆ octahedron, angles 87 to 93°]", "N1": "2 Np at 2.17 Å (150° apart) and 3 La (1 at 2.50 and 2 at 3.02 Å)", "N2": "2 Np at 2.15 Å (157° apart) and 4 La (2 at 2.65 and 2 at 3.32 Å)"}, "lowest_mixture_of_other_formulas": [{"formula": "La2NpN4", "space_group": "Pbam", "share_of_atoms": 0.7, "formation_energy_eV_per_atom": -1.592, "structure_is_from": "Alexandria"}, {"formula": "Np16N25", "space_group": "R3", "share_of_atoms": 0.256, "formation_energy_eV_per_atom": -1.52, "structure_is_by_analogy": true}, {"formula": "N2", "space_group": "Pa-3", "share_of_atoms": 0.044, "formation_energy_eV_per_atom": -0.016, "structure_is_from": "the Materials Project"}], "energy_above_that_mixture_meV_per_atom": -44}, "notes_on_the_results": {"notes": ["Through its 12 N, La shares faces with 6 La and 8 Np, and corners with 12 La. Through its 6 N, Np shares faces with 8 La, and corners with 6 Np (Np–N–Np 150 to 157°).", "The crystal lies 8 meV per atom above another structure of this formula, one built by analogy with a form of LaUN₃, in space group Pnma. That structure has a formation energy of −1.557 eV per atom and 14.9 Å³ per atom, and is listed with 20 atoms in its primitive cell. On its own mesh of k-points, that structure's gap is 1.3 eV in r²SCAN (a full calculation may find another magnetic order, and a gap that differs by about 1 eV).", "The band gap is direct, at Γ. r²SCAN puts the filled 5f levels of neptunium too high and the empty ones too low, so the real gap may be much wider than r²SCAN's."]}, "run_times": {"relaxation_and_ground_state": ["r²SCAN single point, 9 runs: from 23 s (10 atoms, 5×5×5 k-mesh, light settings) to 3.5 min (20 atoms, 64 k-points, spin-polarised, light settings) on 4 vCPUs (Intel Xeon), summing to 16 min.", "r²SCAN single point, 13 runs (spin-polarised): from 20 s (10 atoms, 384 k-points) to 87 s (20 atoms, 64 k-points, light settings) on 16 vCPUs, summing to 9.7 min.", "r²SCAN relaxation, 2 runs (10 atoms, 5×5×5 k-mesh, spin-polarised, 6 steps): 59 to 78 s each on 16 vCPUs (Intel Xeon).", "r²SCAN single point with band energies, 2 runs (10 atoms, 300 k-points, spin-polarised): 47 s (bands at 5 k-points) and 58 s (bands at 134 k-points) on 16 vCPUs (Intel Xeon).", "r²SCAN single point with band energies (10 atoms, 48 k-points, bands at 11 k-points, spin-polarised): 90 s on 4 vCPUs (Intel Xeon).", "r²SCAN+SOC single point with band energies, 2 runs (10 atoms, 48 k-points): 50 s (bands at 11 k-points) and 1.9 min (with a search for the band edges over many further k-points) on 16 vCPUs (Intel Xeon).", "Together these used 5.5 vCPU-hours."]}}